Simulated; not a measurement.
{"formula": "VRhPdCu", "space_group": "P4mm", "property": "altermagnetism and spin splitting", "method": {"name": "r²SCAN", "program": "dft", "known_error": "Its classing of a given order agreed with a second analysis for all 137 antiferromagnets in our tests, so it is as sure as the calculated order and structure."}, "notes": ["The remaining notes are on the crystal's structure and ground state.", "r²SCAN can give a metal moments that are too large, or that the real one lacks, and can choose the wrong order."], "values": {"is_altermagnet": false, "largest_spin_moment_within_a_sphere_μB": 0.99}, "structure": {"cell": {"a": 3.097, "c": 5.627}, "sites": [["V", "1a", 0, 0, 0], ["Rh", "1b", 0.5, 0.5, 0.2236], ["Pd", "1b", 0.5, 0.5, 0.7256], ["Cu", "1a", 0, 0, 0.4791]], "relaxed_in": "r²SCAN", "starting_structure": "a calculated one from the Alexandria database"}, "ground_state": {"method": "r²SCAN", "program": "dft", "energy_above_hull_meV_per_atom": 57, "magnetic_order": "antiferromagnetic"}, "notes_on_the_results": {"notes": ["In the calculated order, spins are parallel out to 4.38 Å, and opposed in all of the V–V pairs at 5.63 Å and in none at 6.19 Å. The real crystal's pattern can be another.", "It isn't an altermagnet, since a translation takes one spin's atoms to the other's, which makes the two spins' bands the same at every k-point. None of the orders that were searched is one."]}}